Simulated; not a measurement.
{"formula": "La2AuAl", "space_group": "P2_1/m", "property": "electric field gradients and quadrupole couplings", "method": {"name": "r²SCAN", "program": "dft", "known_error": "These runs use's own PAW data, which differ from the ground state's."}, "notes": ["The gradients are for atoms at rest. Vzz is the tensor's principal value of largest size. A coupling is the size of eQVzz/h, for the isotope's tabulated quadrupole moment Q (Stone, IAEA, INDC(NDS)-0833, 2021). A site's number counts its element's sites in the structure's order.", "Spin–orbit coupling is left out, which can move the gradients at and beside Au. In our tests it moved some heavy elements' by next to nothing, and Bi's in Bi₂Se₃ by over half."], "caution": "Some of these results are doubtful; see the notes after them.", "values": {"sites": {"La1": {"Vzz_1e21_V_per_m2": -8.22, "asymmetry": 0.86, "isotope": "139La", "quadrupole_coupling_size_MHz": 40.9, "highest_NQR_line_MHz": 8.07}, "La2": {"Vzz_1e21_V_per_m2": 5.85, "asymmetry": 0.87, "isotope": "139La", "quadrupole_coupling_size_MHz": 29.2, "highest_NQR_line_MHz": 5.74}, "Au": {"Vzz_1e21_V_per_m2": 31.9, "asymmetry": 0.77, "Vzz_axis": "at 62° to its shortest bond (to Al)", "isotope": "197Au", "quadrupole_coupling_size_MHz": 423, "highest_NQR_line_MHz": 231}, "Al": {"Vzz_1e21_V_per_m2": 1.13, "asymmetry": 0.48, "isotope": "27Al", "quadrupole_coupling_size_MHz": 3.99, "highest_NQR_line_MHz": 1.15}}}, "structure": {"cell": {"a": 5.779, "b": 4.532, "c": 8.87, "beta": 100.17}, "sites": [["La", "2e", 0.2156, 0.25, 0.4318], ["La", "2e", 0.7236, 0.25, 0.9201], ["Au", "2e", 0.1653, 0.25, 0.7893], ["Al", "2e", 0.6676, 0.25, 0.2773]], "relaxed_in": "r²SCAN", "starting_structure": "a calculated one from the Alexandria database"}, "ground_state": {"method": "r²SCAN", "program": "dft", "energy_above_hull_meV_per_atom": 67, "magnetic_order": "none"}, "notes_on_the_results": {"notes": ["By Löwdin's projections in the DFT code, Au's d orbitals hold 9.53 electrons, and dxy + dx²−y² − (dxz + dyz)/2 − dz² is +0.02, with z along the axis of Vzz. These counts move charge from anions to cations, so they compare only between sites with like neighbours, and to about 0.03 electron. A positive imbalance makes Vzz more positive, but uneven p orbitals, which aren't counted, often outweigh it.", "The gradient at Au is less sure than the known error says. Those of linear gold(I) were 11 to 38% too small, and those of square-planar gold(III) up to 1.9 mm/s off, most of all where the measured one is near zero.", "At La1, La2 and Al, a coarser mesh of k-points may change the gradient by up to a quarter, or by 0.04 × 10²¹ V/m² where it is small.", "Where the asymmetry is near 1, Vzz's sign and axis say little."]}, "run_times": {"this_property": ["r²SCAN single point with electric field gradients (8 atoms, 1,728 k-points): 74 s on 16 vCPUs (Intel Xeon).", "r²SCAN single point with electric field gradients on a coarser k-mesh as a check (8 atoms, 840 k-points): 86 s on 4 vCPUs (Intel Xeon).", "r²SCAN single point (8 atoms, 432 k-points): 14 s on 16 vCPUs (Intel Xeon).", "Together these used 29 vCPU-minutes."]}}